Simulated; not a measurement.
{"formula": "ZnAlGe2As4", "space_group": "Fmm2", "property": "relaxed structure and formation energy", "method": {"name": "r²SCAN", "program": "dft", "known_error": "On compounds other than oxides and halides in our tests, it missed measured formation enthalpies by 0.06 eV per atom and volumes by 1.6% on average. Its competing phases and elements may have used any of our builds. Put on one zero, their energies agreed within 0.13 meV per atom in nine of ten, but about one magnetic run in fifty ended in another state."}, "notes": ["A learned potential took the relaxation's first steps, and DFT finished it. No distortion of lower symmetry was looked for, except any that an order of spins or orbitals brings, so the crystal may be unstable against one.", "The hull is built from a list of measured and predicted phases of these elements, in the same method. Most of those were relaxed by a learned potential and then loosely by DFT, which in a few left the potential's cell as it was.", "The states at the Fermi level are averaged over about 0.1 eV.", "A label such as As1 counts that element's sites, in the structure's order.", "Our list of phases has no other structure of this formula, so none was compared."], "values": {"formation_energy_eV_per_atom": -0.199, "energy_above_hull_meV_per_atom": 88, "cohesive_energy_eV_per_atom": 3.24, "band_gap_eV": 0.0, "states_at_fermi_level_per_eV_per_atom": 0.16, "unenhanced_sommerfeld_coefficient_mJ_per_K2_per_mol_of_atoms": 0.38, "density_g_per_cm3": 4.82, "volume_Å3_per_atom": 23.15, "magnetic_order": "none", "dimensions_of_bonding": 3, "is_polar": true, "nearest_neighbours_Å": {"Zn–As": 2.44, "Al–As": 2.45, "Ge–As": 2.48}, "neighbours": {"Zn": "4 As (2 at 2.44 and 2 at 2.49 Å) [ZnAs₄ tetrahedron, angles 107 to 118°]", "Al": "4 As (2 at 2.45 and 2 at 2.49 Å) [AlAs₄ tetrahedron, angles 107 to 118°]", "Ge": "4 As (2 at 2.48 and 2 at 2.49 Å) [GeAs₄ tetrahedron, angles 106 to 119°]", "As1": "1 Zn at 2.49 Å, 2 Ge at 2.49 Å and 1 Al at 2.49 Å", "As2": "1 Zn at 2.44 Å, 1 Al at 2.45 Å and 2 Ge at 2.48 Å"}, "shortest_distances_of_other_pairs_Å": {"Zn–Ge": 3.96, "Al–Ge": 3.96, "Zn–Al": 3.97, "Ge–Ge": 3.97}, "lowest_mixture_of_other_formulas": [{"formula": "ZnGeAs2", "space_group": "I-42d", "share_of_atoms": 0.5, "formation_energy_eV_per_atom": -0.229, "structure_is_from": "the Materials Project"}, {"formula": "AlAs", "space_group": "F-43m", "share_of_atoms": 0.25, "formation_energy_eV_per_atom": -0.626, "structure_is_from": "the Materials Project"}, {"formula": "GeAs", "space_group": "C2/m", "share_of_atoms": 0.25, "formation_energy_eV_per_atom": -0.061, "structure_is_from": "the Materials Project"}], "energy_above_that_mixture_meV_per_atom": 88}, "structure": {"cell": {"a": 7.945, "b": 8.55, "c": 10.904}, "sites": [["Zn", "4a", 0, 0, 0], ["Al", "4a", 0, 0, 0.4999], ["Ge", "8b", 0.25, 0.25, 0.2451], ["As", "8c", 0, 0.2502, 0.3828], ["As", "8d", 0.2494, 0, 0.1301]], "relaxed_in": "r²SCAN", "before_relaxation": {"source": "a calculated one from the Alexandria database", "space_group": "Fmm2", "cell": {"a": 8.11, "b": 8.572, "c": 11.139}, "sites": [["Zn", "4a", 0, 0, 0], ["Al", "4a", 0, 0, 0.4995], ["Ge", "8b", 0.25, 0.25, 0.2463], ["As", "8c", 0, 0.2499, 0.3819], ["As", "8d", 0.2499, 0, 0.1272]]}}, "notes_on_the_results": {"notes": ["Through its 4 As, Zn shares corners with 4 Al and 8 Ge. Through its 4 As, Al shares corners with 4 Zn and 8 Ge. Through its 4 As, Ge shares corners with 4 Zn, 4 Al and 4 Ge (Ge–As–Ge 106 to 119°).", "The formation energy is relative to hcp Zn, fcc Al, diamond Ge and black As (not its usual form).", "No moments survive from a start with parallel spins."]}, "run_times": {"relaxation_and_ground_state": ["The learned potential PET-MAD, first guess at the structure, which DFT may not use (8 atoms): 14 s on 4 vCPUs (AMD EPYC).", "r²SCAN single point, 4 runs (8 atoms): from 13 s (6×6×6 k-mesh, light settings) to 32 s (6×6×6 k-mesh, spin-polarised, light settings) on 4 vCPUs (Intel Xeon), summing to 98 s.", "r²SCAN relaxation, 2 runs (8 atoms): 18 s (200 k-points, 8 steps) and 27 s (576 k-points, 5 steps) on 16 vCPUs (Intel Xeon).", "r²SCAN single point with band energies (8 atoms, 245 k-points, bands at 195 k-points): 18 s on 16 vCPUs (Intel Xeon).", "Together these used 24 vCPU-minutes."]}}